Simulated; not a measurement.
{"formula": "Ba4Ti3O10", "space_group": "Fmm2", "property": "Pockels effect", "method": {"name": "r²SCAN perturbation theory for χ⁽²⁾, the Raman tensors, the Born charges and the vibrations at Γ, in a clamped cell at 0 K and at low optical frequency", "program": "The DFT code, with our own scripts for combining those by Veithen, Gonze and Ghosez's formula", "known_error": "In our tests on ten bulk crystals with gaps over 1.5 eV in r²SCAN, a main entry was typically 16% from the measured one and 0.6 to 1.3 times it, but three or four times off against films of AlN and GaN, and other entries were rougher."}, "notes": ["r is in Voigt's notation, with x, y and z along a, b and c. Symmetry gives the entries that aren't listed, and all change sign in the inverted crystal.", "Each largest value is over all polarisations of the light and directions of the field. The field's sense, which isn't given, is the one that makes r positive, and its parts' signs follow that.", "A field E changes the refractive index n by −n³rE/2.", "The remaining notes are on the crystal's structure and ground state.", "The gap in r²SCAN is typically 20 to 30% too narrow, by our tests."], "structure": {"cell": {"a": 5.701, "b": 29.168, "c": 5.722}, "sites": [["Ba", "8c", 0, 0.0677, 0], ["Ba", "8c", 0, 0.2016, 0.0016], ["Ti", "4a", 0, 0, 0.4855], ["Ti", "8c", 0, 0.1374, 0.4879], ["O", "8c", 0, 0.068, 0.5158], ["O", "8c", 0, 0.2036, 0.5152], ["O", "8d", 0.244, 0, 0.2691], ["O", "16e", 0.2446, 0.1369, 0.2669]], "relaxed_in": "r²SCAN", "starting_structure": "a calculated one from the Materials Project"}, "values": {"largest_r_pm_per_V": 22.6, "largest_n3r_pm_per_V": 244, "largest_n3r_over_the_permittivity_along_the_field_pm_per_V": 8.05, "of_the_largest_r": {"light_polarised": "at θ = 28° from z and φ = 0° from x", "field": "at θ = 31° from z and φ = 0° from x", "electrons_part_pm_per_V": 1.77, "ions_part_pm_per_V": 20.8, "clamped_permittivity_along_the_field": 33.0, "vibrations_that_give_most": [{"frequency_cm-1": 293, "part_pm_per_V": 6.01, "kinetic_energy": "74% on O and 25% on Ti"}, {"frequency_cm-1": 256, "part_pm_per_V": 3.84, "kinetic_energy": "67% on O and 32% on Ti"}, {"frequency_cm-1": 226, "part_pm_per_V": 3.47, "kinetic_energy": "56% on Ti and 42% on O"}]}, "of_the_largest_n3r_over_the_permittivity": {"light_polarised": "along c", "field": "along c", "refractive_index": 2.196, "r_pm_per_V": 21.9, "electrons_part_pm_per_V": 2.22, "ions_part_pm_per_V": 19.7, "clamped_permittivity_along_the_field": 28.8, "vibrations_that_give_most": [{"frequency_cm-1": 293, "part_pm_per_V": 8.15, "kinetic_energy": "74% on O and 25% on Ti"}, {"frequency_cm-1": 256, "part_pm_per_V": 4.75, "kinetic_energy": "67% on O and 32% on Ti"}]}, "r_pm_per_V": {"r33": -21.9, "r51": -14.2, "r13": -10.2, "r42": -9.21, "r23": -8.3}, "electrons_parts_pm_per_V": {"r33": -2.22, "r51": -0.47, "r13": -0.45, "r42": -1.08, "r23": -1.02}, "ions_parts_pm_per_V": {"r33": -19.7, "r51": -13.7, "r13": -9.74, "r42": -8.14, "r23": -7.28}, "refractive_indices_for_light_polarised": {"along a": 2.254, "along b": 2.249, "along c": 2.196}}, "ground_state": {"method": "r²SCAN", "program": "dft", "energy_above_hull_meV_per_atom": 3, "magnetic_order": "none"}, "notes_on_the_results": {"notes": ["The electrons' response keeps r²SCAN's own gap, which is about 2.8 eV on its k-mesh, though a mesh can miss the band edges. The cell is clamped, as above its acoustic resonances, so the part that a piezoelectric strain adds is left out.", "The product n³r is largest for about the same light and field as r."]}, "run_times": {"this_property": ["r²SCAN DFPT Raman tensors and χ⁽²⁾ with their ground state (17 atoms, 49 k-points, 49-point k-mesh for the density and further k-points of its own for the field's response): 61 s on 16 vCPUs (AMD EPYC).", "r²SCAN DFPT Γ-point phonons, permittivity and Born charges with their ground state (17 atoms, 60 k-points, 60-point k-mesh for the density and further k-points of its own for the field's response): 45 s on 16 vCPUs (AMD EPYC).", "Together these used 28 vCPU-minutes."]}}